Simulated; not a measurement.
{"film": "amorphous In–Sn oxide (In:Sn = 5:1)", "defect": "one added H", "method": "Plane-wave PAW DFT in our DFT code, at the one k-point (¼, ¼, ¼) and at the film's own fixed lattice. r²SCAN found the structures, with the middle of a smooth cutoff at 330 eV in the searches and then at 540 eV. HSE06, DD-PBE0 and HISS are single points at those structures, at 510 eV. DD-PBE0 has 1/ε∞ = 0.242 of exact exchange, by the film's calculated ε∞, and HISS is a double range-separated hybrid. An even number of electrons was relaxed without spin, and then tested for a lower magnetic state in r²SCAN, but in the hybrids only at saddles with a narrow gap. \"HSE06, relaxed\" is no single point, but has each structure converged again in HSE06. At each charge DFT relaxed starting structures about the site, and for a full shell that stayed there a learned potential proposed more. The lowest form at the site was taken, which needn't be the lowest in the cell. Where hops were searched, it then settled, step by step, into any lower minimum that it reaches with its electrons kept, either over less than 0.2 eV or, if that minimum is no hop away, by a way no higher than its lowest hop. Values are for the settled form unless they say otherwise. H was searched throughout one sphere, of radius 3.5 Å about an O, so its forms lie at different places. At +1 it's a hydroxyl. At −1 it was searched as H⁻ on metal, and separately as a hydroxyl beside two electrons that metals trap within 4.2 Å of the H, and a level takes the lower of those in each method unless it says otherwise. That second search mostly began by drawing two metals together as the O between them made way, or by making room for a lone pair on any Sn, Sb or Ge. It had no learned potential, hops or settling, so how fast its form arises is unknown, and charge 0 wasn't started from it. A formation energy has the Fermi level at the conduction edge, counts O from ½O₂ and H from ½H₂ at rest, and has Kumagai and Oba's correction for a charge's images. A level (q/q′) is the Fermi level at which those charges tie. Levels are counted from the same method's conduction edge in the perfect cell, with its atoms at rest, so a negative one is in the gap and a positive one in the band. A hop moves an O or H by over 1.5 Å to another site, or changes what an H is bonded to. It keeps any trapped electrons at every minimum and saddle on its way, and in r²SCAN has a barrier back of at least 0.15 eV. Its barrier is r²SCAN's highest saddle over the start, with no zero-point energy or correction for images. Where it has several, those within 0.1 eV of that one were tested too, and some lower ones, as where its prefactor is large. Its rate adds the waiting time over any of them that lengthens the wait by a quarter or more in some method. An untested one may still be the slowest. A rate is along that one way, and counts no time in any minimum but the start. A hop's end may fall further. A single hop may be undone, so these aren't the activation energies of diffusion. Rates are from harmonic transition-state theory with quantum modes and no thermal expansion, times Skodje and Truhlar's tunnelling factor for a parabolic barrier. A prefactor is one saddle's rate divided by exp(−barrier/kT), so it includes the zero-point energy, which the barrier leaves out. Every method's rate has r²SCAN's prefactor, in which any other mode within 15 cm⁻¹ of zero counts as 15. A site that has no such form, as one that traps nothing, has no value. A hop is a site's lowest of its sort in r²SCAN, even where the defect would sooner ionise. A site has no value where none of that sort was converged, and may have none where its search suggests a lower one, so those that have one needn't be typical. Nor has it one in a method in which the hop is shallow, with a filled level at its start or a counted saddle over the conduction edge or within 0.3 eV of it. Two sites of a cell that give the same values, as where they lead to one form, count once. Each quantity is over the sites that have it in all the methods shown, and a method that lacks over a fifth of its sites isn't shown. Sites are grouped by the metals about the vacant site, the hydroxyl's O or the hydride, and for a level about the O that was taken out.", "film's_making": "The film is modelled by 6 cubic and periodic cells of 155 atoms, with no surface and no hydrogen of their own. They're fully oxidised (In at +3, Sn at +4), so no cation dopes them, and they have no carriers. A learned potential cooled each from a melt, at 30 K/ps from 1,900 to 700 K, at no pressure. Its cations began mixed at random, and cells so small can't show whether they would separate. 3 more of this film's cells were dropped for beginning to crystallise. r²SCAN relaxed the cells to zero pressure, though a cube keeps a shear stress, mostly of 1 to 2 GPa, and aged them: it put a vacancy (neutral, and +2) or a proton at each O, or a hydride beside each metal atom, relaxed, undid that and relaxed again, and kept forms that were over 0.04 eV lower with no O–O or metal–metal bond. A wider search can still find lower ones. A sputtered or ALD film isn't made so, and its structure may differ.", "known_errors": {"levels": "A random sample of defects was repeated, across some tens of amorphous oxides of In or Sn with various other cations. At the same structures, 34 r²SCAN levels differed in VASP by 0.03 eV, and 70 formation energies by 0.05 (root mean squares; 2 and 4% of the gap). From each method's conduction edge, 136 levels lay on average 0.53 eV higher in r²SCAN than in the RPA with G₀W₀'s edge, and 0.38 higher in HSE06 (20 and 14% of G₀W₀'s gap). DD-PBE0's and HISS's differed from the RPA's by 2 and 4% of it (root mean squares), though their gaps are 19 and 23% wider. None of those was a one-electron level, or that of a hydroxyl's own search. At 16 sites in ten oxides with other cations than In, Ga and Zn, about 50% more starts were added to r²SCAN's search for a hydroxyl at −1. Fourteen kept their energy within 0.05 eV. One came out 0.09 eV higher, and one 0.74 lower, which lowers its level by about a third of r²SCAN's gap. The following tests are of the same methods in amorphous In–Ga–Zn oxides. At 34 sites r²SCAN's search was repeated with twice the effort and another seed. Of their 60 forms, 49 kept their energy within 0.05 eV. Seven came out lower, by up to 0.4 eV (about 30% of r²SCAN's gap), and four higher, by up to 0.75. Forms in five compositions were relaxed again in cells eight times as large, in r²SCAN at the lower cutoff and with no new search. Some bare vacancies then gave their electrons to the band, and fell by 0.4 to 1.5 eV (30% of r²SCAN's gap or more), so the small cell can hold forms that a film wouldn't. They were all three neutral ones whose filled level lay within 0.3 eV of the conduction edge, three of 13 from there to 0.7, and seven of nine at +1 within 0.6, but none of 13 deeper forms. With electrons kept at the defect, 39 levels moved by 0.05 eV (root mean square; 4% of that gap), and 81 formation energies by 0.06, but 20 others, in which more than five atoms move over 0.5 Å, by 0.18 (15%). Those tests were made before the hydroxyl was searched at −1. With about twice the starts its energy stayed within 0.05 eV at 17 of 24 sites, fell at six, by up to 0.3 eV (about 25% of r²SCAN's gap), and rose at one, by 0.4. A site then also starts from the whole cell's other minima, which lowered about one in eight, by a median of 0.3 eV and up to 1.2. Others may be missed by as much. In cells eight times as large, 20 forms with two electrons trapped beside one H were relaxed again too. Five of the nine whose filled level lay over r²SCAN's conduction edge or within 0.3 eV of it gave them to the band, but none of 11 deeper ones. With their electrons kept, their levels moved by 0.05 eV (root mean square; 3% of r²SCAN's gap). With the hydroxyl, 13 r²SCAN levels differed in VASP by 0.02 eV (2% of the gap), and 11 lay on average 0.57 eV over the RPA's, HSE06's 0.36 over, DD-PBE0's 0.04 under and HISS's 0.06 over (19, 12, 1 and 2% of G₀W₀'s gap). The correction for images puts its whole charge at the H, which by a model of two point charges lowers its level by about 0.02 eV.", "hops": "A random sample of defects was repeated, across some tens of amorphous oxides of In or Sn with various other cations. At the same structures, 55 r²SCAN barriers differed in VASP by 0.04 eV (root mean square; 5% of their mean). Against the RPA at the same structures, 227 barriers differed by 14% of their mean in r²SCAN, 8% in HSE06, 7% in DD-PBE0 and 18% in HISS (root mean squares). On average r²SCAN's were 7% lower, and HISS's 7% higher. The following tests are of the same methods in amorphous In–Ga–Zn oxides, and not in this film. At 34 sites r²SCAN's search was repeated with twice the effort and another seed. Of their 50 lowest barriers, 37 stayed within 0.05 eV. The rest moved by a median of 24%, and three several-fold, mostly as the defect began in another form. At the full cutoff and with opposite finite differences, 12 hops' r²SCAN prefactors moved by 0.08 of a decade (root mean square; 20%), but the harmonic approximation itself wasn't tested. Converged again in cells eight times as large, in r²SCAN at the lower cutoff, 61 barriers moved by 0.10 eV (root mean square; 12% of their mean), and most where the defect rearranges the film widely. Nine more had saddles whose filled level lay over r²SCAN's conduction edge or within 0.3 eV of it, and at least four of those ionised. Even with their electrons kept at the defect, the nine fell by 25% on average (17% in HSE06 at those structures), and two by over 75%. "}, "lab_check": {"levels": "Nothing that this method gives for defects in this film has been checked against measurements. Against six measured amorphous oxides with Sn or Mg, HSE06's gaps were on average 31% too narrow, and HISS's and DD-PBE0's 12 and 15% off (root mean squares). What follows is of the same method in oxides of In, Ga and Zn alone. We found no measured thermodynamic level or formation energy of this defect in an amorphous film, so those and their trends with composition are unchecked. r²SCAN and HSE06 make H a shallow donor in crystalline ZnO, In₂O₃ and β-Ga₂O₃, as H or muonium is observed to be, while DD-PBE0 and HISS put its (+1/−1) level 0.3 eV under β-Ga₂O₃'s conduction edge. In dense amorphous InGaZnO₄ each method makes the lowest H⁺ stabler than the lowest H⁻ up to the conduction edge, in all eight cells, and in HSE06 no neutral atom was stable at any of 58 sites, as measured carriers and muons imply. A hydroxyl beside two trapped electrons, which was searched after that check, is stabler than the cell's lowest H⁺ at the edge in one of them in DD-PBE0 and HISS, and in none in r²SCAN or HSE06. With no bar set, H⁻'s filled level there (at the 50 or so sites where it stood out from the valence band) was on average 27% shallower in HSE06 than a measured state that grows with H but may be OH's, and 3 to 6% deeper in HISS and DD-PBE0. Five of hydrogen's harmonic wavenumbers in crystalline ZnO and In₂O₃ were 5.3% from measured ones in r²SCAN (root mean square, with the stretches' anharmonicity taken out), which just misses our bar of 5%. HSE06's gap of amorphous InGaZnO₄ is 21% under measured ones, and DD-PBE0's and HISS's are 8 to 9% over.", "hops": "Nothing that this method gives for defects in this film has been checked against measurements. Against six measured amorphous oxides with Sn or Mg, HSE06's gaps were on average 31% too narrow, and HISS's and DD-PBE0's 12 and 15% off (root mean squares). What follows is of the same method in oxides of In, Ga and Zn alone. We found no measurement of single hops in a film, or of H⁻'s, so only H⁺'s long-range diffusion was tested. For H⁺ in crystalline In₂O₃, HSE06's diffusivity at 450 °C was 6 times the measured one, within our bar of 30 times, but its activation energy was 44% (0.21 eV) too high, which misses our bar of 25%. In amorphous InGaZnO₄, HSE06's diffusivity (a geometric mean of eight cells) was off from four measured ones by a factor of 12 (from the logarithms' root mean square), within the bar of 30, being about 12 times too low at 100 °C and 19 times too high at 400. Its activation energy was 54% (0.44 eV) over the slope through those four, which misses the bar of 25%, and the other methods' were 46 to 68% over. The search was widened after the first comparison, in which HSE06 had a factor of 14 and 61%. The four are from one study, by way of a later paper's figure, of films rich in H whose ratio we took to be 1:1:1, and don't lie on one line: deuterium's slope up to 200 °C is 0.89 eV, and H's from 300 °C is 1.29. In crystalline ZnO, where we set no bar as measured slopes disagree, HSE06's diffusivity at 300 °C was about 85 times two measured ones, which traps may lower. Models of films' anneals and transistors' drift that were built on like calculations have missed their tests against measurements."}, "density_g/cm³": 6.92, "sites": "18 in 6 cells, each chosen at random, apart from its cell's others", "the level (+1/−1) from the conduction edge, in eV": {"sites": 18, "note": "At 14 of those 18 sites it rests on a form that is shallow in r²SCAN, with a filled level over the conduction edge or within 0.3 eV of it, and half or more of such forms ionised in a larger cell of an In–Ga–Zn oxide."}, "the level (+1/−1) from the conduction edge once each charge has made the most downhill of its lowest few hops, if any, in eV": {"sites": 18, "note": "At 14 of those 18 sites it rests on a form that is shallow in r²SCAN, with a filled level over the conduction edge or within 0.3 eV of it, and half or more of such forms ionised in a larger cell of an In–Ga–Zn oxide."}, "the formation energy at charge +1, in eV": {"sites": 16}, "the formation energy at charge −1, in eV": {"sites": 16, "note": "At 13 of those 16 sites it rests on a form that is shallow in r²SCAN, with a filled level over the conduction edge or within 0.3 eV of it, and half or more of such forms ionised in a larger cell of an In–Ga–Zn oxide."}, "the highest filled Kohn–Sham level with over 8% on H, where that is near or over the valence edge, at charge −1, from the conduction edge, in eV": {"sites": 15, "note": "It leaves out any site whose level is buried in the valence band in one of these methods, and so may be too shallow."}, "the trapped electrons' Kohn–Sham level, where it's the highest filled one, at charge −1, from the conduction edge, in eV": {"sites": 16, "note": "It leaves out any site whose level is buried in the valence band in one of these methods, and so may be too shallow. At 14 of those 16 sites it rests on a form that is shallow in r²SCAN, with a filled level over the conduction edge or within 0.3 eV of it, and half or more of such forms ionised in a larger cell of an In–Ga–Zn oxide."}, "the level (+1/−1) from the conduction edge with H⁻ alone at −1, in eV": {"sites": 16}, "the formation energy at charge −1 with H⁻ alone, in eV": {"sites": 18}, "the energy at charge −1 of the hydroxyl beside trapped electrons, over H⁻'s, in eV": {"sites": 16, "note": "At 14 of those 16 sites it rests on a form that is shallow in r²SCAN, with a filled level over the conduction edge or within 0.3 eV of it, and half or more of such forms ionised in a larger cell of an In–Ga–Zn oxide."}, "log10 of the rate per second of the lowest hop found at charge +1 (the proton moves to another O), at 100 °C": {"sites": 14}, "log10 of the rate per second of the lowest hop found at charge +1 (the proton moves to another O), at 250 °C": {"sites": 14}, "log10 of the rate per second of the lowest hop found at charge +1 (the proton moves to another O), at 400 °C": {"sites": 14}, "log10 of the rate per second of the lowest hop found at charge −1 (H moves among the metals), at 100 °C": {"sites": 14}, "log10 of the rate per second of the lowest hop found at charge −1 (H moves among the metals), at 250 °C": {"sites": 14}, "log10 of the rate per second of the lowest hop found at charge −1 (H moves among the metals), at 400 °C": {"sites": 14}}